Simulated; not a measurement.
{"material": "amorphous GeO₂", "defect": "Ru in place of Ge", "method": "These results are calculated by density functional theory, in the hybrid HSE06 unless a key names another functional. The film is modelled by 6 periodic cells, with no surface, which were chosen from 11 for a low energy and a wide gap. First the learned potential PET-MAD-S 1.6 quenched them from the melt at about 60 K/ps, with springs to keep hot anions from pairing. r²SCAN then aged each by keeping whichever of over 100 local disturbances lowered it, and r²SCAN+rVV10 relaxed it to zero stress. Plain r²SCAN then relaxed its atoms once more. Each site is a random Ge atom of a cell. The film only relaxes about the defect, and isn't melted or annealed with it, so an impurity that was there during growth may be bonded otherwise. Our plane-wave PAW DFT code relaxed each charge at fixed volume and spin, first in r²SCAN (500 eV) from distorted starts and from the neighbouring charges' structures, and then in HSE06 (450 eV) from the best of those, at the k-point (¼, ¼, ¼), with Γ too for the band edges. Spin–orbit coupling and zero-point motion are left out. Charged cells have Kumagai and Oba's correction, and vertical levels that of Gake et al., both in our own code, with the film's dielectric constants from perturbation theory in r²SCAN, at Γ in one to three of its cells.", "known_error": "In our tests, mostly on vacancies, H and main-group guests in oxides and nitrides, a site's thermodynamic level in HSE06 moved by 0.05 eV in VASP at the same structures (root mean square), by 0.2 in a cell four times as large, and by 0.2 with 60% more starts, which moved a mean of six sites by 0.1. Most hardly moved, and a few by 1 eV or more. Those starts moved HSE06's vertical levels by 0.4 eV, and formation energies in both HSE06 and r²SCAN by 0.2, apart from two sites in Si₃N₄. Where we compared them, HSE06's gaps of such cells lay from about 1.5 eV under measured ones (SiO₂ and AlN) to about 1 over (Nb₂O₅), so whether a level near an edge is in a real film's gap isn't settled.", "check_against_measurements": "In HSE06, eleven vertical levels in amorphous oxides were 0.9 eV from measured absorption, photoemission and detrapping energies (root mean square), which misses our bar of 0.6, though an absorption also has the attraction that these leave out. The error in a change was 1.2 eV, against 2.1 for predicting none. HSE06's thermodynamic levels in two silicate glasses failed against redox potentials in melts: under 80% of pairs were in order, and changes were worse than predicting none. A melt compensates each charge and these cells don't, and the errors follow the defect's charge, by about 1 eV for each unit.", "definitions": "A level is the Fermi level at which two relaxed charges are equal in energy, whatever barrier lies between them. A vertical level keeps the atoms of its first charge, and has no attraction between electron and hole. Each method's edges are its own highest filled and lowest empty levels of the same cell with nothing added. They can be tail states, and they and the film's own traps can lie on the miscoordinated atoms that a fast quench leaves. U is the level at which a charge gains an electron less that at which it loses one. It is given only at sites where every carrier is on or beside the defect, and the spin on the Ru changes in both steps with no bond between anions made or broken, so its mean needn't be the difference of the mean levels. A carrier counts as spread if under about half of it lies in a sphere of 15 atoms' volume. So small a cell can't hold a shallow, hydrogen-like state. A state with no unpaired electron is spin-restricted. Each method has its own state of each charge, which is the lowest that it found, except that one with a spread carrier has to be 0.7 eV lower to count, and one with a carrier trapped elsewhere 0.5 eV. Charges that weren't tried can be lower, as the film itself can trap further carriers. A bond is any contact within 0.45 Å of the covalent radii's sum that no third atom bridges at over 80°. Formation energies have the Fermi level at the method's own valence edge, and exchange atoms with hcp Ru and Ge. They leave out what the glass itself gained, where undoing the defect shows a gain. If the Ru held all the change, its formal valence would be the charge plus 4. An atom's spin or share is that in its Voronoi cell.", "charges_tried": ["+2", "+1", "0", "−1", "−2"], "site": "5 of 6", "place_angstrom": [4.34, 6.1, 3.84], "bonds_of_the_Ge_that_was_there_in_r2scan": "O at 1.74, O at 1.74, O at 1.76, O at 1.77 Å", "the_host_cells_atoms_by_number_of_bonds_in_r2scan": {"Ge": {"4": 36}, "O": {"2": 72}}, "structure_before_relaxing_made_from_the_r2scan_host": {"lattice_angstrom": [[12.326, -0.205, -0.277], [-0.206, 11.805, -0.128], [-0.279, -0.127, 11.4]], "positions_angstrom": {"Ge1": [3.3, 0.14, 9.24], "Ge2": [2.19, 4.35, 8.9], "Ge3": [5.08, 2.06, 2.57], "Ge4": [4.16, 5.97, 7.0], "Ge5": [8.89, 7.92, 3.61], "Ge6": [11.45, 9.47, 8.55], "Ge7": [5.05, 1.23, 6.77], "Ge8": [4.36, 2.43, 10.8], "Ge9": [7.1, 5.72, 4.65], "Ge10": [1.97, 9.57, 7.82], "Ge11": [6.59, 3.94, 7.17], "Ge12": [1.63, 4.59, 3.51], "Ge13": [11.07, 9.94, 3.8], "Ge14": [8.91, 7.89, 9.43], "Ge15": [0.25, 2.47, 1.56], "Ge16": [8.96, 4.91, 8.85], "Ge17": [4.72, 11.15, 3.91], "Ge18": [4.97, 8.71, 7.75], "Ge19": [1.49, 6.27, 11.2], "Ge20": [6.52, 8.93, 5.05], "Ge21": [4.21, 7.78, 1.2], "Ge22": [-0.07, 11.8, -0.16], "Ge23": [9.91, 2.14, 8.42], "Ge24": [1.78, 11.07, 4.94], "Ge25": [0.57, 1.84, 8.25], "Ge26": [-0.16, 6.57, 2.27], "Ge27": [1.33, 9.04, 0.97], "Ge28": [6.85, 10.15, 9.62], "Ge29": [10.08, 4.5, 0.68], "Ge30": [7.22, 1.48, 10.13], "Ge31": [10.77, -0.15, 6.56], "Ge32": [2.85, 2.35, 4.96], "Ge33": [10.52, 0.23, 1.87], "Ge34": [8.05, 2.21, 1.78], "Ge35": [7.4, 8.48, 0.58], "O36": [3.23, 10.33, 4.32], "O37": [3.37, 3.57, 9.93], "O38": [3.03, 5.42, 2.92], "O39": [0.95, 1.52, 0.26], "O40": [9.11, 6.57, 8.31], "O41": [0.83, 5.72, 1.1], "O42": [0.9, 7.92, 10.92], "O43": [11.26, 3.22, 0.68], "O44": [4.82, 0.31, 2.57], "O45": [10.51, 10.1, 7.22], "O46": [8.13, 7.38, 10.91], "O47": [8.25, 8.95, 4.89], "O48": [11.92, 1.11, 2.44], "O49": [7.26, 4.5, 8.68], "O50": [7.61, 4.64, 5.91], "O51": [4.96, 4.43, 6.87], "O52": [0.27, 5.69, 3.72], "O53": [1.84, 3.76, 5.03], "O54": [7.19, -0.01, 9.24], "O55": [3.48, 6.52, 0.2], "O56": [4.59, 0.12, 8.04], "O57": [5.86, 2.55, 9.88], "O58": [3.05, 9.11, 1.33], "O59": [0.45, 8.76, 8.11], "O60": [2.81, 5.73, 8.04], "O61": [5.49, 0.42, 5.3], "O62": [8.57, 6.21, 3.86], "O63": [5.26, 9.51, 9.26], "O64": [1.95, 0.91, 4.52], "O65": [11.51, 1.82, 9.05], "O66": [6.77, 2.4, 2.94], "O67": [8.04, 8.41, 2.18], "O68": [6.19, 7.2, 5.11], "O69": [1.93, 1.17, 9.05], "O70": [0.47, 10.14, 4.3], "O71": [5.85, 9.59, 6.51], "O72": [3.6, 6.4, 5.4], "O73": [4.69, 7.49, 2.85], "O74": [10.52, 8.55, 9.69], "O75": [5.76, 5.04, 3.75], "O76": [10.76, 0.04, 0.12], "O77": [9.85, 3.79, 7.83], "O78": [0.74, 10.65, 0.89], "O79": [4.7, 2.92, 1.1], "O80": [6.48, 2.19, 7.13], "O81": [3.96, 0.72, 10.73], "O82": [5.35, 7.01, 7.78], "O83": [0.32, 8.25, 2.21], "O84": [8.77, 2.19, 9.74], "O85": [7.5, 10.12, -0.07], "O86": [5.73, 8.04, 0.39], "O87": [-0.04, 0.96, 6.87], "O88": [5.91, 9.89, 3.72], "O89": [9.18, 1.11, 2.51], "O90": [10.6, 8.24, 3.83], "O91": [9.54, 0.94, 7.18], "O92": [7.43, 1.29, 0.43], "O93": [7.95, 9.15, 8.67], "O94": [2.52, 10.31, 9.31], "O95": [3.27, 8.54, 7.31], "O96": [9.59, 4.95, 10.46], "O97": [1.19, 3.42, 7.83], "O98": [1.78, 10.89, 6.68], "O99": [1.07, 5.17, 9.96], "O100": [1.54, 3.29, 2.34], "O101": [10.51, 5.95, 1.6], "O102": [3.54, 2.09, 6.54], "O103": [10.4, 10.38, 2.26], "O104": [-0.26, 11.12, 9.6], "O105": [10.32, 11.2, 4.77], "O106": [8.61, 3.82, 1.36], "O107": [4.12, 2.75, 3.84], "Ru108": [4.34, 6.1, 3.84]}}, "gap_in_hse06_ev": 5.19, "gap_in_r2scan_ev": 3.9, "levels": [{"charges": "+2/+1", "above_valence_edge_in_hse06_ev": 0.95, "below_conduction_edge_in_hse06_ev": 4.24, "above_valence_edge_in_r2scan_ev": 0.42}, {"charges": "+1/0", "above_valence_edge_in_hse06_ev": 2.62, "below_conduction_edge_in_hse06_ev": 2.57, "above_valence_edge_in_r2scan_ev": 1.98}, {"charges": "0/−1", "above_valence_edge_in_hse06_ev": 4.44, "below_conduction_edge_in_hse06_ev": 0.76, "above_valence_edge_in_r2scan_ev": 3.68}, {"charges": "−1/−2", "above_valence_edge_in_hse06_ev": 5.63, "below_conduction_edge_in_hse06_ev": -0.44, "above_valence_edge_in_r2scan_ev": 4.47, "notes_on_hse06": ["Here it lies above the conduction edge, so charge −2 is at best metastable."]}], "vertical_levels": [{"from_charge": "+2", "to_charge": "+1", "above_valence_edge_in_hse06_ev": 2.0, "below_conduction_edge_in_hse06_ev": 3.2}, {"from_charge": "+1", "to_charge": "+2", "above_valence_edge_in_hse06_ev": -0.06, "below_conduction_edge_in_hse06_ev": 5.25, "notes_on_hse06": ["Here it lies within the valence band."]}, {"from_charge": "+1", "to_charge": "0", "above_valence_edge_in_hse06_ev": 3.55, "below_conduction_edge_in_hse06_ev": 1.65}, {"from_charge": "0", "to_charge": "+1", "above_valence_edge_in_hse06_ev": 1.72, "below_conduction_edge_in_hse06_ev": 3.47}, {"from_charge": "0", "to_charge": "−1", "above_valence_edge_in_hse06_ev": 5.95, "below_conduction_edge_in_hse06_ev": -0.75, "notes_on_hse06": ["Here it lies within the conduction band."]}, {"from_charge": "−1", "to_charge": "0", "above_valence_edge_in_hse06_ev": 3.57, "below_conduction_edge_in_hse06_ev": 1.63}, {"from_charge": "−2", "to_charge": "−1", "above_valence_edge_in_hse06_ev": 3.97, "below_conduction_edge_in_hse06_ev": 1.23}], "u_by_charge_in_hse06_ev": {"+1": 1.67, "0": 1.81, "−1": 1.19}, "states_in_hse06": [{"charge": "+2", "unpaired_electrons": 2, "carriers": "on or beside the defect", "lowest_of_the_charges_tried_at_fermi_levels": "below 0.95 eV", "formation_energy_in_r2scan_ev": 1.24, "correction_included_in_hse06_ev": 1.32, "bonds_of_the_added_Ru": "O at 1.74, O at 1.78, O at 1.79, O at 1.79, O at 2.10 Å", "atoms_with_most_spin": [{"atom": "Ru108", "spin": 1.13}, {"atom": "O38", "spin": 0.4, "from_the_added_atom_angstrom": 1.8, "bonds": "Ru at 1.79, Ge at 1.82 Å"}, {"atom": "O72", "spin": 0.16, "from_the_added_atom_angstrom": 1.8, "bonds": "Ru at 1.78, Ge at 1.85 Å"}, {"atom": "O73", "spin": 0.14, "from_the_added_atom_angstrom": 1.7, "bonds": "Ru at 1.74, Ge at 1.87 Å"}], "other_minima": [{"uncorrected_energy_over_this_in_hse06_ev": 0.48, "unpaired_electrons": 0}], "unpaired_electrons_tried_in_either_method": [0, 2], "starts": {"HSE06": 2, "r²SCAN": 17}, "largest_force_ev_per_angstrom": 0.01, "relaxed_positions_of_atoms_that_moved_over_0.15_angstrom": {"Ge9": [7.21, 5.65, 4.57], "Ge15": [0.21, 2.56, 1.45], "Ge21": [4.21, 7.87, 1.0], "Ge35": [7.48, 8.6, 0.68], "O38": [3.16, 5.3, 3.03], "O40": [9.07, 6.58, 8.46], "O41": [1.08, 5.83, 1.21], "O43": [11.46, 3.48, 0.39], "O45": [10.36, 10.2, 7.3], "O46": [8.26, 7.52, 11.08], "O47": [8.17, 8.71, 5.07], "O48": [11.72, 1.4, 2.38], "O49": [7.2, 4.52, 8.53], "O50": [7.66, 4.51, 5.75], "O51": [5.06, 4.5, 6.56], "O59": [0.38, 8.85, 8.0], "O60": [2.82, 5.58, 8.04], "O62": [8.56, 6.23, 3.71], "O67": [8.08, 8.63, 2.3], "O68": [6.07, 7.06, 4.91], "O70": [0.46, 10.09, 4.5], "O71": [5.75, 9.46, 6.53], "O73": [4.45, 7.56, 2.83], "O75": [5.78, 5.03, 3.6], "O77": [9.88, 3.87, 7.97], "O85": [7.37, 10.2, 0.0], "O86": [5.87, 7.91, 0.6], "O89": [9.02, 0.82, 2.47], "O91": [9.53, 1.08, 7.08], "O92": [7.38, 1.48, 0.44], "O95": [3.22, 8.42, 7.42], "O96": [9.08, 4.88, 10.66], "O98": [2.0, 10.88, 6.68], "O103": [10.66, 10.42, 2.25], "O106": [8.94, 3.67, 1.73], "Ru108": [4.45, 6.19, 3.91]}}, {"charge": "+1", "unpaired_electrons": 1, "carriers": "on or beside the defect", "lowest_of_the_charges_tried_at_fermi_levels": "above 0.95 eV and below 2.62 eV", "formation_energy_in_r2scan_ev": 1.66, "correction_included_in_hse06_ev": 0.37, "bonds_of_the_added_Ru": "O at 1.79, O at 1.80, O at 1.81, O at 1.86, O at 2.11 Å", "atoms_with_most_spin": [{"atom": "Ru108", "spin": 0.64}, {"atom": "O38", "spin": 0.13, "from_the_added_atom_angstrom": 1.9, "bonds": "Ge at 1.76, Ru at 1.86 Å"}, {"atom": "O72", "spin": 0.12, "from_the_added_atom_angstrom": 1.8, "bonds": "Ru at 1.80, Ge at 1.80 Å"}], "other_minima": [{"uncorrected_energy_over_this_in_hse06_ev": 0.34, "unpaired_electrons": 3}], "unpaired_electrons_tried_in_either_method": [1, 3], "starts": {"HSE06": 4, "r²SCAN": 13}, "largest_force_ev_per_angstrom": 0.01, "relaxed_positions_of_atoms_that_moved_over_0.15_angstrom": {"Ge9": [7.21, 5.62, 4.62], "O38": [3.04, 5.61, 2.97], "O47": [8.2, 8.77, 4.97], "O51": [5.04, 4.51, 6.68], "O68": [6.13, 7.07, 4.98], "Ru108": [4.5, 6.21, 3.96]}}, {"charge": "0", "unpaired_electrons": 0, "carriers": "on or beside the defect", "lowest_of_the_charges_tried_at_fermi_levels": "above 2.62 eV and below 4.44 eV", "formation_energy_in_r2scan_ev": 3.64, "bonds_of_the_added_Ru": "O at 1.81, O at 1.84, O at 1.86, O at 1.94, O at 2.11 Å", "other_minima": [{"uncorrected_energy_over_this_in_hse06_ev": 0.02, "unpaired_electrons": 2}, {"uncorrected_energy_over_this_in_hse06_ev": 0.58, "unpaired_electrons": 4}], "unpaired_electrons_tried_in_either_method": [0, 2, 4], "starts": {"HSE06": 3, "r²SCAN": 15}, "largest_force_ev_per_angstrom": 0.013, "relaxed_positions_of_atoms_that_moved_over_0.15_angstrom": {"O38": [3.04, 5.62, 2.88], "O72": [3.45, 6.23, 5.47], "O73": [4.72, 7.62, 2.77], "Ru108": [4.53, 6.26, 3.95]}}, {"charge": "−1", "unpaired_electrons": 1, "carriers": "on or beside the defect", "lowest_of_the_charges_tried_at_fermi_levels": "above 4.44 eV", "formation_energy_in_r2scan_ev": 7.32, "correction_included_in_hse06_ev": 0.22, "bonds_of_the_added_Ru": "O at 1.94, O at 1.94, O at 1.94, O at 1.95, O at 2.12 Å", "atoms_with_most_spin": [{"atom": "Ru108", "spin": 0.8}], "other_minima": [{"uncorrected_energy_over_this_in_hse06_ev": 0.15, "unpaired_electrons": 3}], "unpaired_electrons_tried_in_either_method": [1, 3, 5], "starts": {"HSE06": 4, "r²SCAN": 14}, "largest_force_ev_per_angstrom": 0.03, "relaxed_positions_of_atoms_that_moved_over_0.15_angstrom": {"Ge4": [4.1, 5.93, 7.17], "Ge12": [1.63, 4.74, 3.53], "Ge20": [6.4, 8.86, 4.94], "Ge21": [4.29, 7.6, 1.06], "Ge22": [0.04, 11.79, -0.05], "O37": [3.29, 3.46, 10.01], "O38": [2.81, 5.85, 2.98], "O47": [8.12, 8.89, 4.77], "O51": [4.92, 4.39, 7.17], "O52": [0.12, 5.65, 3.72], "O55": [3.43, 6.44, 0.04], "O58": [3.09, 8.88, 1.44], "O60": [2.86, 5.76, 8.37], "O63": [5.28, 9.6, 9.15], "O68": [6.07, 7.12, 5.02], "O70": [0.38, 10.12, 4.43], "O72": [3.37, 6.19, 5.65], "O73": [5.19, 7.12, 2.42], "O75": [5.7, 4.93, 3.83], "O78": [0.9, 10.65, 0.97], "O86": [5.67, 8.14, 0.09], "O88": [5.75, 9.82, 3.63], "O99": [0.95, 5.08, 10.03], "O104": [-0.19, 11.07, 9.73], "Ru108": [4.38, 6.35, 4.0]}}, {"charge": "−2", "unpaired_electrons": 0, "carriers": "on or beside the defect", "formation_energy_in_r2scan_ev": 11.79, "correction_included_in_hse06_ev": 1.04, "bonds_of_the_added_Ru": "O at 1.90, O at 1.98, O at 2.00, O at 2.06, O at 2.10, Ge at 2.38 Å", "other_minima": [{"uncorrected_energy_over_this_in_hse06_ev": 0.75, "unpaired_electrons": 2, "carriers": "some away from the defect"}, {"uncorrected_energy_over_this_in_hse06_ev": 0.9, "unpaired_electrons": 4, "carriers": "some away from the defect"}], "unpaired_electrons_tried_in_either_method": [0, 2, 4], "starts": {"HSE06": 3, "r²SCAN": 15}, "largest_force_ev_per_angstrom": 0.025, "relaxed_positions_of_atoms_that_moved_over_0.15_angstrom": {"Ge4": [4.4, 5.8, 7.08], "Ge5": [8.54, 7.84, 3.44], "Ge7": [4.95, 1.17, 6.64], "Ge9": [7.17, 5.35, 4.53], "Ge11": [6.76, 3.67, 6.98], "Ge12": [1.8, 4.86, 3.49], "Ge13": [10.77, 9.99, 3.98], "Ge14": [8.81, 7.89, 9.25], "Ge15": [0.35, 2.65, 1.59], "Ge17": [4.37, 11.12, 3.7], "Ge18": [4.86, 8.62, 7.58], "Ge20": [5.69, 8.45, 4.51], "Ge21": [4.32, 7.63, 1.09], "Ge22": [0.07, 11.82, 0.02], "Ge23": [9.99, 2.16, 8.57], "Ge24": [1.55, 11.14, 5.01], "Ge28": [6.86, 10.17, 9.4], "Ge31": [10.65, -0.08, 6.66], "Ge33": [10.62, 0.39, 1.97], "Ge35": [7.28, 8.47, 0.36], "O36": [2.8, 10.42, 4.05], "O37": [3.17, 3.41, 10.07], "O38": [3.01, 5.96, 2.98], "O39": [1.06, 1.56, 0.4], "O41": [0.81, 5.85, 1.01], "O43": [11.34, 3.31, 0.58], "O44": [4.57, 0.41, 2.46], "O45": [10.45, 10.24, 7.43], "O46": [7.86, 7.32, 10.6], "O47": [7.45, 8.66, 4.47], "O48": [11.94, 1.4, 2.52], "O49": [7.47, 4.24, 8.47], "O50": [7.78, 4.1, 5.63], "O51": [5.14, 4.24, 7.01], "O55": [3.48, 6.52, -0.02], "O58": [3.07, 8.84, 1.53], "O60": [3.1, 5.56, 8.22], "O61": [5.15, 0.3, 5.16], "O63": [5.27, 9.65, 8.92], "O64": [1.76, 1.01, 4.65], "O65": [11.57, 1.7, 9.13], "O67": [8.25, 8.32, 1.78], "O68": [6.19, 6.45, 5.49], "O70": [0.11, 10.2, 4.74], "O71": [5.38, 9.29, 6.07], "O72": [3.56, 6.1, 5.61], "O73": [5.39, 7.07, 2.28], "O75": [5.88, 4.93, 3.45], "O76": [10.91, 0.11, 0.26], "O77": [10.14, 3.81, 8.0], "O78": [0.94, 10.7, 1.04], "O80": [6.48, 1.94, 6.96], "O82": [5.36, 7.0, 7.95], "O85": [7.57, 10.09, -0.32], "O86": [5.57, 8.36, 0.07], "O88": [5.39, 9.8, 3.35], "O90": [10.15, 8.37, 3.96], "O91": [9.51, 1.07, 7.29], "O93": [7.95, 9.18, 8.44], "O95": [3.11, 8.4, 7.41], "O100": [1.64, 3.55, 2.28], "O103": [10.51, 10.56, 2.38], "O104": [-0.2, 11.03, 9.82], "O105": [9.97, 11.23, 4.95], "Ru108": [4.65, 6.35, 4.07]}}]}